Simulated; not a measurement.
{"formula": "BaSe", "space_group": "Fm-3m", "property": "relaxed structure and ground state", "method": {"name": "LDA", "program": "dft", "in_general": "The crystal is relaxed with density functional theory in a plane-wave PAW code, using LDA, the local density approximation, with spin. DFT starts from a learned potential's guess (PET-MAD or PET-OMat) where that lies near the starting structure, and from the starting structure too where the guess goes far. A few collinear magnetic orders are tried wherever a moment survives, and the relaxation keeps the starting symmetry unless such an order lowers it. All this is at 0 K, for perfectly ordered crystals, without zero-point energy, spin–orbit coupling, a Hubbard U or long-range dispersion forces.", "caveats": ["Its PAW files were made for PBE, and in tests two programs' LDA formation energies typically differed by 0.01 eV per atom, and by 0.02 in oxides."]}, "values": {"volume_Å3_per_atom": 34.04, "density_g_per_cm3": 5.28, "formation_energy_eV_per_atom": -2.096, "band_gap_eV": 1.73, "least_direct_gap_eV": 1.9, "magnetic_order": "none"}, "structure": {"cell": {"a": 6.482}, "sites": [["Ba", "4a", 0, 0, 0], ["Se", "4b", 0.5, 0.5, 0.5]], "relaxed_in": "LDA", "starting_structure": "a measured one from the Crystallography Open Database", "before_relaxation": {"space_group": "Fm-3m", "cell": {"a": 6.6}, "sites": [["Ba", "4a", 0, 0, 0], ["Se", "4b", 0.5, 0.5, 0.5]]}}, "measured": ["Measured at an unlisted temperature: a = 6.600 Å (Wyckoff, Crystal Structures, volume 1, 1963; COD 9008601). The relaxed volume is 5.3% smaller."], "notes_on_the_results": {"notes": ["Relaxed BaSe: space group Fm-3m, 2 atoms in the primitive cell, 34.04 Å³ per atom, 5.28 g/cm³", "Neighbours: Ba has 6 Se at 3.24 Å [BaSe₆ octahedron]. Se has 6 Ba at 3.24 Å.", "Formation energy: −2.096 eV per atom, from bcc Ba (space group Im-3m) and trigonal Se (space group P3_121).", "Magnetism: no moments survive from a start with parallel spins.", "Band gap (LDA): 1.73 eV, indirect, from Γ to X. The least direct gap is 1.90 eV, at X."]}, "run_times": {"this_calculation": ["LDA single point, 2 runs (2 atoms): 1 s (5×5×5 k-mesh, spin-polarised) and 1 s (8×8×8 k-mesh) on 4 vCPUs (Intel Xeon).", "LDA relaxation (2 atoms, 5×5×5 k-mesh, 4 steps): 2 s on 4 vCPUs (Intel Xeon).", "LDA single point with band energies, 3 runs (2 atoms, 5×5×5 k-mesh): from 1 s (bands at 47 k-points) to 1 s (bands at 11 k-points) on 4 vCPUs (Intel Xeon), summing to 3 s.", "Together these used 28 vCPU-seconds."]}}